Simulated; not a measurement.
{"formula": "Y6RhIn2", "space_group": "P-62m", "property": "electric field gradients and quadrupole couplings", "method": {"name": "r²SCAN", "program": "dft", "known_error": "In our tests on 74 crystals, none a known magnet or with a U, 83 quadrupole couplings lay typically 10% from the measured ones, but small ones can be far off, and in four salts with nearly degenerate d orbitals Fe's Mössbauer splittings were mostly 1.6 to 3 times too large."}, "notes": ["The gradients are for atoms at rest. Vzz is the tensor's principal value of largest size. A coupling is the size of eQVzz/h, for the isotope's tabulated quadrupole moment Q (Stone, IAEA, INDC(NDS)-0833, 2021). A site's number counts its element's sites in the structure's order.", "Spin–orbit coupling is left out, which can move the gradients at and beside In. In our tests it moved some heavy elements' by next to nothing, and Bi's in Bi₂Se₃ by over half.", "The gradients are those of the magnetic state, whose order, uneven filling of the orbitals or slight distortion can give a site a gradient or an asymmetry that the structure's symmetry forbids. Where it makes a site's atoms differ, the largest is given. An NQR line leaves out the hyperfine field of that order, which would split it.", "The remaining notes are on the crystal's structure and ground state.", "r²SCAN can give a metal moments that are too large, or that the real one lacks, and can choose the wrong order."], "caution": "Some of these results are doubtful; see the notes after them.", "values": {"sites": {"Y1": {"Vzz_1e21_V_per_m2": -3.93, "asymmetry": 0.13}, "Y2": {"Vzz_1e21_V_per_m2": 1.87, "asymmetry": 0.62}, "Rh": {"Vzz_1e21_V_per_m2": 15.4, "asymmetry": 0.0}, "In": {"Vzz_1e21_V_per_m2": 17.2, "asymmetry": 0.0, "Vzz_axis": "along c", "isotope": "115In", "quadrupole_coupling_size_MHz": 322, "highest_NQR_line_MHz": 53.6}}}, "structure": {"cell": {"a": 8.709, "c": 3.842}, "sites": [["Y", "3f", 0.4015, 0, 0], ["Y", "3g", 0.7599, 0, 0.5], ["Rh", "1a", 0, 0, 0], ["In", "2d", "1/3", "2/3", 0.5]], "relaxed_in": "r²SCAN", "starting_structure": "a calculated one from the Alexandria database"}, "ground_state": {"method": "r²SCAN", "program": "dft", "energy_above_hull_meV_per_atom": 32, "magnetic_order": "ferromagnetic"}, "notes_on_the_results": {"notes": ["By Löwdin's projections, In's p orbital along the axis of Vzz holds 0.73 electrons, and the two across it 1.00 each on average. These counts move charge from anions to cations, so they compare only between sites with like neighbours, and to about 0.03 electron. In our tests such counts followed large changes of a gradient, but not always those of about 10%.", "At Y1, Y2 and Rh, a coarser mesh of k-points may change the gradient by up to a quarter, or by 0.04 × 10²¹ V/m² where it is small."]}, "run_times": {"this_property": ["r²SCAN single point with electric field gradients, 2 runs (9 atoms, spin-polarised): 81 s (1,088 k-points) and 2.2 min (2,100 k-points) on 16 vCPUs (AMD EPYC).", "r²SCAN single point, 2 runs (9 atoms, 468 k-points, spin-polarised): 2.4 to 6.2 min each on 4 vCPUs.", "Together these used 91 vCPU-minutes."]}}